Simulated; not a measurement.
{"formula": "Ca2IrCuN", "space_group": "P4/mmm", "property": "relaxed structure and formation energy", "method": {"name": "r²SCAN", "program": "dft", "known_error": "On compounds other than oxides and halides in our tests, it missed measured formation enthalpies by 0.06 eV per atom and volumes by 1.6% on average. Its competing phases and elements may have used any of our builds. Put on one zero, their energies agreed within 0.13 meV per atom in nine of ten, but about one magnetic run in fifty ended in another state."}, "notes": ["A learned potential took the relaxation's first steps, and DFT finished it. No distortion of lower symmetry was looked for, except any that an order of spins or orbitals brings, so the crystal may be unstable against one.", "The values with spin–orbit coupling rest on a further run, with no atom moved. All the others leave it out.", "The hull is built from a list of measured and predicted phases of these elements, in the same method. Most of those were relaxed by a learned potential and then loosely by DFT, which in a few left the potential's cell as it was.", "In our tests the cohesive energies of 22 transition metals missed by 0.4 eV per atom on average, and a compound carries its elements' errors in proportion.", "The states at the Fermi level are averaged over about 0.1 eV.", "The formation energy is relative to fcc Ca, fcc Ir, fcc Cu and N₂ molecules.", "Our list of phases has no other structure of this formula, so none was compared."], "structure": {"cell": {"a": 4.977, "c": 3.754}, "sites": [["Ca", "2e", 0, 0.5, 0.5], ["Ir", "1a", 0, 0, 0], ["Cu", "1c", 0.5, 0.5, 0], ["N", "1b", 0, 0, 0.5]], "relaxed_in": "r²SCAN", "before_relaxation": {"source": "a calculated one from the Alexandria database", "space_group": "P4/mmm", "cell": {"a": 5.008, "c": 3.789}, "sites": [["Ca", "2e", 0, 0.5, 0.5], ["Ir", "1a", 0, 0, 0], ["Cu", "1c", 0.5, 0.5, 0], ["N", "1b", 0, 0, 0.5]]}}, "values": {"formation_energy_eV_per_atom": -0.517, "energy_above_hull_meV_per_atom": 123, "cohesive_energy_eV_per_atom": 4.51, "band_gap_eV": 0.0, "states_at_fermi_level_per_eV_per_atom": 0.37, "unenhanced_sommerfeld_coefficient_mJ_per_K2_per_mol_of_atoms": 0.87, "density_g_per_cm3": 6.25, "volume_Å3_per_atom": 18.6, "magnetic_order": "none", "formation_energy_with_spin_orbit_eV_per_atom": -0.512, "band_gap_with_spin_orbit_eV": 0.0, "states_at_fermi_level_with_spin_orbit_per_eV_per_atom": 0.36, "dimensions_of_bonding": 3, "is_polar": false, "nearest_neighbours_Å": {"Ir–N": 1.88, "Ca–N": 2.49, "Ca–Cu": 3.12}, "neighbours": {"Ca": "2 N at 2.49 Å (180° apart), 4 Ir at 3.12 Å and 4 Cu at 3.12 Å", "Ir": "2 N at 1.88 Å (180° apart), 8 Ca at 3.12 Å and 4 Cu at 3.52 Å", "Cu": "8 Ca at 3.12 Å and 4 Ir at 3.52 Å", "N": "2 Ir at 1.88 Å (180° apart) and 4 Ca at 2.49 Å [NIr₂Ca₄ octahedron]"}, "shortest_distances_of_other_pairs_Å": {"Ca–Ca": 3.52, "Ir–Ir": 3.75, "Cu–Cu": 3.75}, "lowest_mixture_of_other_formulas": [{"formula": "Ca3N2", "space_group": "Ia-3", "share_of_atoms": 0.5, "formation_energy_eV_per_atom": -0.953, "structure_is_from": "the Materials Project"}, {"formula": "CaIr2", "space_group": "P6_3/mmc", "share_of_atoms": 0.3, "formation_energy_eV_per_atom": -0.545, "structure_is_by_analogy": true}, {"formula": "Cu", "share_of_atoms": 0.2}], "energy_above_that_mixture_meV_per_atom": 123}, "notes_on_the_results": {"notes": ["No lower state came from starting with parallel spins. The first, coarse run had moments, which died in the relaxation."]}, "run_times": {"relaxation_and_ground_state": ["The learned potential PET-MAD, first guess at the structure, which DFT may not use (5 atoms): 14 s on 4 vCPUs (Intel Xeon).", "r²SCAN single point, 5 runs (5 atoms): from 5 s (350 k-points, light settings) to 10 s (96 k-points, spin-polarised) on 4 vCPUs (AMD EPYC), summing to 39 s.", "r²SCAN relaxation, 2 runs (5 atoms): 18 s (882 k-points, 3 steps) and 22 s (384 k-points, spin-polarised, 5 steps) on 4 vCPUs (AMD EPYC).", "r²SCAN single point with band energies (5 atoms, 448 k-points, bands at 228 k-points): 10 s on 4 vCPUs (AMD EPYC).", "r²SCAN single point with density of states (5 atoms, 250 k-points, 2,000-point k-mesh for the density of states): 18 s on 4 vCPUs (AMD EPYC).", "r²SCAN+SOC single point with density of states (5 atoms, 250 k-points, 2,000-point k-mesh for the density of states): 13 s on 16 vCPUs (AMD EPYC).", "Together these used 12 vCPU-minutes."]}}